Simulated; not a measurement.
{"formula": "Cs3InSb2", "space_group": "Ibam", "property": "Bader charges", "method": {"name": "r²SCAN+rVV10, with Bader's analysis of the density", "program": "our DFT code", "known_error": "In our tests on over 100 crystals, our DFT code's and VASP's mean charges of an element differed by 0.01 e in the median, and by about 0.3 e at most, in perchlorates, where our DFT code's match a calculation with all the electrons."}, "notes": ["A Bader charge is not an oxidation state: in a salt it's usually smaller, and in an alloy it also counts how the atoms share the space.", "Our own script averages the atoms' charges, and gives any maximum of the density on a bond between two like atoms of a non-metal or metalloid to those atoms.", "The values leave out spin–orbit coupling.", "The remaining notes are on the crystal's structure and ground state.", "Without spin–orbit coupling, a narrow gap in r²SCAN+rVV10 of a compound of Sb, Te, Hg or Tl can be too wide as well as too narrow."], "structure": {"cell": {"a": 8.871, "b": 16.301, "c": 7.633}, "sites": [["Cs", "4a", 0, 0, 0.25], ["Cs", "8j", 0.2215, 0.3293, 0], ["In", "4b", 0.5, 0, 0.25], ["Sb", "8j", 0.1782, 0.5955, 0]], "relaxed_in": "r²SCAN+rVV10", "starting_structure": "a calculated one from the Open Quantum Materials Database"}, "values": {"mean_charges_e": {"Cs": 0.69, "In": 0.39, "Sb": -1.23}, "mean_basin_volumes_Å3": {"Cs": 43.0, "In": 25.7, "Sb": 56.3}}, "ground_state": {"method": "r²SCAN+rVV10", "program": "our DFT code", "energy_above_hull_meV_per_atom": 0, "magnetic_order": "none"}, "notes_on_the_results": {"notes": ["The basins leave out 3% of the cell, where the density is under 0.001 electrons per bohr³."]}, "run_times": {"this_property": ["Our DFT code, r²SCAN+rVV10 single point with Bader charges (12 atoms, 75 k-points): 70 s on 4 vCPUs (Intel Xeon)."]}}